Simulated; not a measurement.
{"formula": "Li4Sr3As2P2", "space_group": "Immm", "property": "Bader charges", "method": {"name": "r²SCAN, with Bader's analysis of the density", "program": "our DFT code", "known_error": "In our tests on over 100 crystals, our DFT code's and VASP's mean charges of an element differed by 0.01 e in the median, and by about 0.3 e at most, in perchlorates, where our DFT code's match a calculation with all the electrons."}, "notes": ["Sites are numbered by element in the order of the structure's list, and are given only where an element's atoms differ by 0.05 e or more.", "A Bader charge is not an oxidation state: in a salt it's usually smaller, and in an alloy it also counts how the atoms share the space.", "Our own script averages the atoms' charges, and gives any maximum of the density on a bond between two like atoms of a non-metal or metalloid to those atoms."], "caution": "The crystal's structure or ground state is in some doubt; see the notes after the results.", "values": {"mean_charges_e": {"Li": 0.86, "Sr": 1.39, "As": -2.29, "P": -1.49}, "charges_of_unlike_sites_e": {"Sr1": 1.42, "Sr2": 1.37}, "mean_basin_volumes_Å3": {"Li": 3.7, "Sr": 19.5, "As": 43.9, "P": 33.6}}, "structure": {"cell": {"a": 4.474, "b": 6.884, "c": 14.819}, "sites": [["Li", "8l", 0, 0.3033, 0.3252], ["Sr", "2a", 0, 0, 0], ["Sr", "4j", 0.5, 0, 0.3713], ["As", "4i", 0, 0, 0.2111], ["P", "4h", 0, 0.1659, 0.5]], "relaxed_in": "r²SCAN", "starting_structure": "a calculated one from the Open Quantum Materials Database"}, "ground_state": {"method": "r²SCAN", "program": "our DFT code", "energy_above_hull_meV_per_atom": 0, "magnetic_order": "none"}, "notes_on_the_results": {"notes": ["The remaining notes are on the crystal's structure and ground state.", "In r²SCAN, a gap as narrow as this crystal's is often half the real one, or less."]}, "run_times": {"this_property": ["Our DFT code, r²SCAN single point with Bader charges (11 atoms, 200 k-points): 28 s on 4 vCPUs (Intel Xeon)."]}}